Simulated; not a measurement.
{"reaction": "[Rh(H₂O)₆]³⁺ + C₂H₃N₃ ⇌ [Rh(C₂H₃N₃)(H₂O)₅]³⁺ + H₂O", "what": "Binding of C₂H₃N₃, to give Rh(III) with 1 × 1,2,4-triazole, at a net charge of +3", "ligand": {"name": "1,2,4-triazole", "as_a_neutral_molecule": "C₂H₃N₃", "SMILES_without_its_movable_protons,_and_with_its_donors_numbered": "c1[n:3]c[n-:1][n:2]1"}, "about": "An equilibrium in water at 25 °C and infinite dilution, of the sort that decides what wet etches, cleans and polishes dissolve and keep in solution. A complex here has one central atom, and is given in its lowest form found, with whatever number of bound waters that has. Ions and ligands are crossed to fill series, so many of these species would really precipitate, polymerise or react further, or form too slowly to be seen, and none of that is considered.", "series": ["Binding of C₂H₃N₃, to give M(III) with 1 × 1,2,4-triazole, at a net charge of +3", "Binding of L, with a charge of 0, to give Rh(III) with 1 × L, at a net charge of +3", "Binding of C₂H₃N₃, to give Rh(III) with n × 1,2,4-triazole, at a net charge of +3"], "method": {"solvent": "There are two models of the water, both inside a continuum. The fuller one gives each solute 12 explicit outer waters, beyond any that are bound to its centre. The other has no outer waters. The continuum has no hydrogen bonds, and hydrates small or highly charged ions too weakly, so without outer waters a reaction that neutralises charge is often too favourable by many powers of ten.", "structures": "The learned potential OrbMol-v2, with a cheap continuum and corrections from DFT, searched the number of bound waters, the donors, the protons' places, the shape and the conformation. The lowest forms were then relaxed in B3LYP-D4 by PySCF, in C-PCM water with SMD's radii, with def2-SVP on H to F, def2-TZVP on heavier atoms (less the main groups' f functions), and diffuse functions on N, chalcogens and halogens. They were ranked by their free energy in ωB97M-V, the main method, less 8 kJ/mol for each bound water, which is our estimate of its gain from outer waters. The lowest was given outer waters, as were any close second and any likely form with one or two more bound waters, which may last only among outer ones. The lowest of those was then taken, by that method and the potential's vibrations, or by DFT's own where those were in doubt. It's used in every method. The model with no outer waters uses the form from which that cluster was begun, which needn't be its own lowest. Except under its clusters, a species is described below as it is with no outer waters.", "outer_waters": "The learned potential searched about 250 arrangements of the outer waters on that form, and B3LYP-D4 relaxed the whole of the likeliest cluster in which the solute keeps its protons and ligands. Its vibrations are from one-sided differences of DFT's forces, less the potential's estimate of their anharmonic error. A solute X has the chemical potential of X(H₂O)₁₂, less that of (H₂O)₁₂ at a twelfth of the liquid's concentration. One minimum so stands for the liquid's many arrangements. Bound waters may come off as it relaxes, which leaves more than 12 outer ones, and those further ones are subtracted at water's own chemical potential. The solute's conformation isn't searched again among the waters, so it may keep an inner hydrogen bond that they would really open. A free ligand, or an ion with only water's ligands, usually has the mean of two or three independent searches. Any CCSD(T) value with outer waters is ωB97M-V's, plus what CCSD(T) changes in the reaction without them, in which each proton is for this counted as H₃O⁺ less H₂O. There is none if a species has another form among the waters.", "free_energies": "All methods share the terms for nuclear motion: a rigid rotor with B3LYP-D4's unscaled harmonic vibrations, from differences of its forces, with Grimme's free-rotor entropy for modes under about 100 cm⁻¹. Small imaginary wavenumbers, which waters' nearly free turns often give, count as real. The terms include the spin's multiplicity and the symmetry number, which for a complex and its clusters is that of its donors on the nearest ideal polyhedron, halved if it's chiral and its ligand isn't. A linear complex has the whole molecule's, if that is larger. Other forms, conformers and orbital degeneracy aren't counted. Solutes are at 1 mol/L, and water is the pure liquid.", "energies": "Final energies are single points by PySCF, in the def2-TZVPD basis with density fitting, in SMD's continuum of water at 25 °C, with SMD18's radii for Br and I and at least 2 Å for each metal. Elements past Kr have def2's scalar-relativistic core potentials, and there is no other relativity, no spin–orbit coupling and no counterpoise correction. The second continuum is C-PCM, with 1.2 times the van der Waals radii (1.32 Å for H, and at least 2.4 Å for metals) and no surface tensions. The values in a vacuum are on the same structures. There most ions with two or more negative charges don't bind their last electrons, which only the basis holds in. CCSD(T) is a composite estimate of its basis limit in a vacuum, with ωB97M-V's solvation energy added: Hartree–Fock in quadruple zeta, MP2's correlation extrapolated from triple and quadruple zeta (both by PySCF), and Psi4's DLPNO-CCSD(T) less its local MP2 in triple zeta, with its normal cut-offs, but for a tight one on pairs and looser ones on triples. The bases are jun-cc-pV(n+d)Z for H, B to F and Al to Cl, cc-pwCVnZ for the d block, and aug-cc-pwCVnZ less its highest diffuse shell for the heavier p block, with core potentials from Cu on. The d block's outer cores and the heavier p block's d shells are correlated, and other cores are frozen. On 14 small reactions of ours, the local approximation was 0.014 eV (0.6% of their mean size) from canonical CCSD(T) on average, and at most 0.04 eV (3%), and bound every complex a little too weakly.", "water": "With outer waters, a water molecule's chemical potential is the step from (H₂O)₁₂ to (H₂O)₁₃, by the means of about 16 searches of each. Without them, it's that of one molecule in the continuum, at 55.34 mol/L.", "properties": "Charges, spins and Wiberg's bond orders are of ωB97M-V's orbitals in SMD, in intrinsic atomic orbitals that are built on the free atoms' Hartree–Fock orbitals. The frontier levels are that calculation's too, where the lowest empty one is often a diffuse state, and the dipole is about the centre of mass.", "tests": "Of 464 species that were searched again with twice the starts, 13 came out over 14 kJ/mol lower with outer waters, which is 2.5 powers of ten in a constant, and 13 as much higher. The largest fall was 25 kJ/mol. Of 925 searches of outer waters on ions that had several, 1 ended over 25 kJ/mol above their middle one, or the lower of two. Such a stray is left out, but wouldn't be noticed in a complex with a ligand, which nearly always has only one. In 189 reactions with no outer waters, ωB97M-V/def2-QZVPPD was 2.9 kJ/mol from the main method on average (4.2% of their free energies' mean size). In 189 reactions with no outer waters, ωB97M-V by Psi4 was 0.9 kJ/mol from the main method on average (1.3% of their free energies' mean size).", "runs": "The runs below include those on rival forms, whose warnings needn't apply to the forms that are used."}, "results": [{"model": "with 12 outer waters", "equation": "[Rh(H₂O)₆]³⁺ + C₂H₃N₃ ⇌ [Rh(C₂H₃N₃)(H₂O)₅]³⁺ + H₂O", "known_error": "Against 553 binding constants that were measured, or follow from measured constants, ωB97M-V's values with 12 outer waters were 2.5 powers of ten off on average (50% of their mean size), with a mean error of +1.8. The other methods' average misses were: PBE0-D3(BJ) 3.3, r²SCAN-D4 2.9, CCSD(T) 2.5 (on 131). Between like-charged cases that differ only in the ion or the ligand, the 2741 changes were off by 67% of their measured mean size, and 92% of the 1754 of a power of ten or more had the right sign. Within one oxidation state, the 2708 changes were off by 67% of their measured mean size, and 92% of the 1736 of a power of ten or more had the right sign. The check of ωB97M-V, whose marks were 2 powers of ten, 50% and 85%, was missed. For the 270 with a ligand that we class, like this one, as binding by one donor, the mean error was +0.3, with a standard deviation of 1.9. Too few have this case's charges or this ion or this ligand to give an error for those.", "scatter": "Independent searches of one solute's outer waters scatter by about 6 kJ/mol, which here is a standard deviation of about 1.3 in the value.", "log₁₀ K of binding": {"ωB97M-V": 10.0, "PBE0-D3(BJ)": 10.1, "r²SCAN-D4": 10.4, "CCSD(T)": 11.2}, "agreement": "The 4 methods agree in sign, and span 1.2, or 12% of ωB97M-V's value. They share the structures and the model of the water, whose errors aren't in that spread."}, {"model": "with no outer waters", "equation": "[Rh(H₂O)₆]³⁺ + C₂H₃N₃ ⇌ [Rh(C₂H₃N₃)(H₂O)₅]³⁺ + H₂O", "known_error": "Against 553 binding constants that were measured, or follow from measured constants, ωB97M-V's values with no outer waters were 9.3 powers of ten off on average (185% of their mean size), with a mean error of +9.3. The other methods' average misses were: PBE0-D3(BJ) 10.0, r²SCAN-D4 10.1, LC-ωPBE-D3(BJ) 10.4, CCSD(T) 9.1 (on 188). Between like-charged cases that differ only in the ion or the ligand, the 2741 changes were off by 121% of their measured mean size, and 93% of the 1754 of a power of ten or more had the right sign. Within one oxidation state, the 2708 changes were off by 120% of their measured mean size, and 93% of the 1736 of a power of ten or more had the right sign. The check of ωB97M-V, whose marks were 2 powers of ten, 50% and 85%, was missed. For the 270 with a ligand that we class, like this one, as binding by one donor, the mean error was +6.9, with a standard deviation of 5.1. Too few have this case's charges or this ion or this ligand to give an error for those.", "log₁₀ K of binding": {"ωB97M-V": 10.2, "PBE0-D3(BJ)": 11.6, "r²SCAN-D4": 11.2, "LC-ωPBE-D3(BJ)": 11.9, "CCSD(T)": 11.4}, "agreement": "The 5 methods agree in sign, and span 1.7, or 17% of ωB97M-V's value. They share the structures and the model of the water, whose errors aren't in that spread.", "in_another_continuum": {"ωB97M-V in C-PCM": 15.7}}], "free_energy's_parts_kJ_per_mol": {"ωB97M-V energy in a vacuum": -317.2, "ωB97M-V SMD solvation": 247.1, "B3LYP-D4 nuclear motion, with spin and symmetry": 11.8, "total with no outer waters": -58.2, "ωB97M-V change to the model with outer waters": 1.4, "total with 12 outer waters": -56.9}, "species": [{"species": "[Rh(H₂O)₆]³⁺", "spin": "singlet", "spins_tried": ["singlet"], "coordination_number": 6, "shape": "octahedral", "bonds_to_the_centre": [{"donor": "H₂O", "B3LYP-D4_lengths_Å": [2.039, 2.039, 2.04, 2.04, 2.041, 2.042], "ωB97M-V_bond_orders": [0.37, 0.37, 0.37, 0.37, 0.37, 0.37]}], "ωB97M-V_charges_e": {"Rh": 1.47, "H₂O, on average": 0.26}, "most_positive_proton": {"on": "O", "ωB97M-V_charge_e": 0.458, "B3LYP-D4_bond_length_Å": 0.976}, "ωB97M-V_levels_eV": {"highest filled": -11.937, "lowest empty": -0.807}, "ωB97M-V_dipole_D": 5.54, "ωB97M-V_SMD_solvation_energy_kJ_per_mol": -2022.3, "CCSD_T1_diagnostic": 0.0169, "B3LYP-D4_zero_point_energy_kJ_per_mol": 412.5, "symmetry_number": 24, "searched": {"relaxations by the learned potential": 264, "constitutions ranked by DFT": 4, "forms that DFT began to relax": 5}, "its_clusters_with_outer_waters": [{"hydrogen_bonds_given_to_the_outer_waters": 12, "hydrogen_bonds_taken_from_them": 3, "ωB97M-V_charge_on_them_e": 1.0, "B3LYP-D4_bonds_to_the_centre_Å": {"H₂O": [2.039, 2.041, 2.051, 2.056, 2.058, 2.059]}, "ωB97M-V_chemical_potential_less_that_with_no_outer_waters_kJ_per_mol": -100.4}, {"hydrogen_bonds_given_to_the_outer_waters": 12, "hydrogen_bonds_taken_from_them": 4, "ωB97M-V_charge_on_them_e": 0.99, "B3LYP-D4_bonds_to_the_centre_Å": {"H₂O": [2.039, 2.042, 2.045, 2.051, 2.061, 2.067]}, "ωB97M-V_chemical_potential_less_that_with_no_outer_waters_kJ_per_mol": -102.0}, {"hydrogen_bonds_given_to_the_outer_waters": 12, "hydrogen_bonds_taken_from_them": 3, "ωB97M-V_charge_on_them_e": 1.0, "B3LYP-D4_bonds_to_the_centre_Å": {"H₂O": [2.043, 2.046, 2.048, 2.051, 2.059, 2.06]}, "ωB97M-V_chemical_potential_less_that_with_no_outer_waters_kJ_per_mol": -105.0}]}, {"species": "C₂H₃N₃", "spin": "singlet", "the_ligands'_movable_protons_are_on": {"ring N (like atom 1)": 1}, "most_positive_proton": {"on": "N", "ωB97M-V_charge_e": 0.378, "B3LYP-D4_bond_length_Å": 1.02}, "ωB97M-V_most_negative_donor's_charge_e": -0.51, "ωB97M-V_levels_eV": {"highest filled": -10.079, "lowest empty": 1.347}, "ωB97M-V_dipole_D": 4.02, "ωB97M-V_SMD_solvation_energy_kJ_per_mol": -46.5, "CCSD_T1_diagnostic": 0.0138, "B3LYP-D4_zero_point_energy_kJ_per_mol": 157.5, "symmetry_number": 1, "searched": {"relaxations by the learned potential": 132, "constitutions ranked by DFT": 2, "forms that DFT began to relax": 2}, "its_clusters_with_outer_waters": [{"hydrogen_bonds_given_to_the_outer_waters": 1, "hydrogen_bonds_taken_from_them": 3, "ωB97M-V_charge_on_them_e": -0.1, "ωB97M-V_chemical_potential_less_that_with_no_outer_waters_kJ_per_mol": 20.5}, {"hydrogen_bonds_given_to_the_outer_waters": 1, "hydrogen_bonds_taken_from_them": 3, "ωB97M-V_charge_on_them_e": -0.1, "ωB97M-V_chemical_potential_less_that_with_no_outer_waters_kJ_per_mol": 21.4}, {"hydrogen_bonds_given_to_the_outer_waters": 1, "hydrogen_bonds_taken_from_them": 2, "ωB97M-V_charge_on_them_e": -0.1, "ωB97M-V_chemical_potential_less_that_with_no_outer_waters_kJ_per_mol": 20.8}]}, {"species": "[Rh(C₂H₃N₃)(H₂O)₅]³⁺", "spin": "singlet", "spins_tried": ["singlet"], "coordination_number": 6, "shape": "octahedral", "opposite_each_other": ["H₂O and H₂O", "H₂O and H₂O", "H₂O and ring N (like atom 1) of C₂H₃N₃"], "bonds_to_the_centre": [{"donor": "ring N (like atom 1) of C₂H₃N₃", "B3LYP-D4_lengths_Å": [1.992], "ωB97M-V_bond_orders": [0.51]}, {"donor": "H₂O", "B3LYP-D4_lengths_Å": [2.04, 2.044, 2.044, 2.05, 2.085], "ωB97M-V_bond_orders": [0.38, 0.37, 0.36, 0.35, 0.29]}], "ωB97M-V_charges_e": {"Rh": 1.39, "C₂H₃N₃": 0.42, "H₂O, on average": 0.24}, "the_ligands'_movable_protons_are_on": {"ring N (like atom 3)": 1}, "most_positive_proton": {"on": "O", "ωB97M-V_charge_e": 0.456, "B3LYP-D4_bond_length_Å": 0.976}, "ωB97M-V_levels_eV": {"highest filled": -10.959, "lowest empty": -0.722}, "ωB97M-V_dipole_D": 4.41, "ωB97M-V_SMD_solvation_energy_kJ_per_mol": -1790.8, "CCSD_T1_diagnostic": 0.017, "B3LYP-D4_zero_point_energy_kJ_per_mol": 507.0, "symmetry_number": 4, "searched": {"relaxations by the learned potential": 176, "constitutions ranked by DFT": 8, "forms that DFT began to relax": 9}, "B3LYP-D4_harmonic_wavenumbers_cm⁻¹": "27 66 76 106 120 147 165 172 179 183 200 206 210 231 268 297 316 331 426 459 468 470 478 617 630 676 686 691 694 706 769 795 837 868 884 889 910 929 982 998 1090 1124 1181 1235 1360 1451 1548 1565 1580 1592 1596 1599 1621 3291 3301 3409 3562 3679 3681 3689 3698 3724 3750 3751 3753 3768", "B3LYP-D4_atoms_Å": "Rh 0.000 0.000 0.000; C 2.972 -2.679 0.451; N 3.770 -1.577 0.479; C 2.969 -0.505 0.330; N 1.734 -0.957 0.216; N 1.723 -2.316 0.291; H 3.333 -3.701 0.549; H 3.288 0.534 0.309; O -1.861 0.903 -0.254; O -0.913 -1.823 0.064; O -0.240 0.146 2.025; O 0.194 -0.050 -2.035; O 0.953 1.815 0.019; H 0.660 -0.837 -2.376; H -0.188 -2.497 0.101; H -2.340 1.027 0.586; H 0.546 0.485 2.494; H 1.173 2.132 -0.878; H 4.787 -1.559 0.589; H -1.812 1.787 -0.664; H -1.444 -2.016 -0.731; H 0.418 2.520 0.429; H -0.454 -0.709 2.445; H -0.667 -0.032 -2.495", "its_clusters_with_outer_waters": [{"hydrogen_bonds_given_to_the_outer_waters": 11, "hydrogen_bonds_taken_from_them": 3, "ωB97M-V_charge_on_them_e": 0.94, "B3LYP-D4_bonds_to_the_centre_Å": {"ring N (like atom 1) of C₂H₃N₃": [1.994], "H₂O": [2.039, 2.044, 2.053, 2.059, 2.092]}, "ωB97M-V_chemical_potential_less_that_with_no_outer_waters_kJ_per_mol": -89.2}], "the_first_cluster's_B3LYP-D4_atoms_Å": "Rh 0.000 0.000 0.000; C 3.156 -2.204 1.275; N 3.865 -1.158 0.770; C 2.959 -0.298 0.273; N 1.758 -0.813 0.474; N 1.868 -2.012 1.106; H 3.607 -3.070 1.753; H 3.181 0.650 -0.210; O -1.855 0.865 -0.432; O -0.782 -1.860 -0.410; O -0.660 -0.165 1.923; O 0.617 0.215 -1.946; O 0.802 1.828 0.440; H 1.295 -0.476 -2.233; H -0.147 -2.500 -0.842; H -2.256 1.299 0.375; H -0.023 0.204 2.606; H 0.884 2.391 -0.375; H 4.906 -1.038 0.769; H -1.812 1.578 -1.132; H -1.589 -1.789 -0.994; H 0.288 2.354 1.123; H -0.884 -1.107 2.167; H -0.150 0.154 -2.604; O -0.496 3.098 2.345; H -0.464 4.066 2.375; H -1.441 2.849 2.178; O -4.667 3.906 0.527; H -4.917 4.651 1.096; H -5.512 3.507 0.263; O 2.372 -1.597 -2.648; H 1.954 -2.415 -2.292; H 2.425 -1.729 -3.607; O -1.376 0.202 -3.648; H -1.671 1.110 -3.426; H -2.035 -0.380 -3.214; O 6.610 -0.887 0.814; H 7.022 -0.847 -0.065; H 6.917 -0.085 1.266; O -2.935 -1.252 -1.824; H -2.975 -0.445 -1.268; H -3.799 -1.687 -1.756; O 0.981 2.954 -1.981; H 1.709 3.497 -2.319; H 1.140 2.038 -2.290; O 0.850 1.072 3.681; H 0.492 1.935 3.377; H 1.789 1.087 3.441; O -1.718 2.684 -2.376; H -2.306 3.454 -2.358; H -0.798 3.028 -2.317; O -2.935 2.148 1.641; H -3.613 2.783 1.291; H -3.390 1.596 2.295; O 0.949 -3.612 -1.435; H 1.399 -4.045 -0.690; H 0.584 -4.332 -1.973; O -1.332 -2.721 2.224; H -2.267 -2.845 2.450; H -1.296 -2.746 1.246"}], "run_times": ["a search by a learned potential (OrbMol-v2, with a cheap continuum), with single points by B3LYP-D4 in C-PCM water in PySCF, 3 runs (3 to 19 atoms): 18 to 146 s each on 8 vCPUs (AMD EPYC).", "relaxation of the likeliest forms by B3LYP-D4 in C-PCM water, in PySCF, 2 runs (19 to 24 atoms): 352 to 961 s each on 8 vCPUs (AMD EPYC).", "a search by a learned potential (OrbMol-v2, with a cheap continuum), with single points and forces by B3LYP-D4 in C-PCM water in PySCF, 2 runs (19 to 24 atoms): 122 to 422 s each on 8 vCPUs (AMD EPYC, Intel Xeon).", "relaxation of the likeliest forms by B3LYP-D4 in C-PCM water, in PySCF, 2 runs (3 to 8 atoms): 17 to 44 s each on 4 vCPUs (AMD EPYC).", "vibrations by B3LYP-D4 in C-PCM water, in PySCF, 2 runs (3 to 8 atoms): 5 to 62 s each on 4 vCPUs (AMD EPYC).", "def2-TZVPD single points in PySCF, in four functionals in SMD water, and in ωB97M-V also in C-PCM and a vacuum, 9 runs (3 to 24 atoms): 11 to 1,268 s each on 4 vCPUs (AMD EPYC).", "vibrations by B3LYP-D4 in C-PCM water, in PySCF, 2 runs (19 to 24 atoms): 204 to 772 s each on 16 vCPUs (AMD EPYC, Intel Xeon).", "a search of outer waters by a learned potential (OrbMol-v2, with a cheap continuum), 7 runs (44 to 60 atoms): 498 to 1,269 s each on 32 vCPUs (AMD EPYC, Intel Xeon).", "relaxation with outer waters by B3LYP-D4 in C-PCM water, in PySCF, 7 runs (44 to 60 atoms): 395 to 1,312 s each on 16 vCPUs (AMD EPYC, Intel Xeon).", "vibrations with outer waters by B3LYP-D4 in C-PCM water, in PySCF, 12 runs (44 to 60 atoms): 1,163 to 3,276 s each on 32 vCPUs (AMD EPYC, Intel Xeon).", "def2-TZVPD single points in PySCF, in three functionals in SMD water, 6 runs (44 to 55 atoms): 509 to 1,508 s each on 16 vCPUs (AMD EPYC).", "def2-TZVPD single points in PySCF, in three functionals in SMD water (60 atoms): 895 s on 32 vCPUs (AMD EPYC)."]}